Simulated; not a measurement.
{"formula": "AgMg2GaTe4", "space_group": "I-42m", "property": "point defect", "of": {"defect": "Ga on Mg's site"}, "method": {"name": "r²SCAN+rVV10 supercell at one k-point, searched from several starting structures in PBEsol, corrected for its size, and set against HSE06's band edges", "program": "VASP 6.6.1, with our DFT code for the band edges and the permittivity, and pydefect 0.10.1 for the correction", "known_error": "This sort of defect wasn't checked systematically, but donors' levels deeper than 0.1 eV were 0.4 eV from measured ones on average, and anion vacancies' 0.6 eV; formation energies were 0.5 eV off for Schottky and Frenkel pairs, nearly all in halides, and a like calculation of neutral oxygen vacancies was 0.8 eV off."}, "notes": ["Charges from +1 to −1 were calculated, in a supercell of 48 atoms whose images lie 11.9 Å apart. There, at one mean-value k-point, away from Γ, VASP relaxed eleven defect structures with PBEsol, and then, with r²SCAN+rVV10, the best at each charge that the defect held. A relaxation stops, often at its first step in the second functional, once it is predicted to gain under 4 meV more in the first or 8 meV in the second, and that gain is counted. One that runs out of steps may have up to 50 meV left. The size correction (after Kumagai and Oba) uses a static permittivity of 8.9.", "The remaining notes are on the crystal's structure and ground state.", "r²SCAN+rVV10 puts Cu's and Ag's filled d levels too high, so such a compound's gap is typically 0.6 to 1.1 eV too narrow, and can close.", "With spin–orbit coupling a gap in r²SCAN+rVV10 is usually too narrow, so it needn't be nearer the real one than the gap without."], "caution": "Some of these results are doubtful; see the notes after them.", "structure": {"cell": {"a": 6.403, "c": 12.398}, "sites": [["Ag", "2a", 0, 0, 0], ["Mg", "4d", 0, 0.5, 0.25], ["Ga", "2b", 0, 0, 0.5], ["Te", "8i", 0.2383, 0.2383, 0.3792]], "relaxed_in": "r²SCAN+rVV10", "starting_structure": "a calculated one from the Alexandria database"}, "values": {"host_band_gap_eV": 2.18, "stable_charges": null, "transition_levels": [{"charges": "+1/0", "above_valence_band_eV": null, "below_conduction_band_eV": null}, {"charges": "0/-1", "above_valence_band_eV": null, "below_conduction_band_eV": null}], "formation_energy_with_fermi_level_at_valence_band_top_eV": {"+1": -0.72, "0": null, "-1": 2.67}, "formation_energy_with_fermi_level_in_mid_gap_eV": null, "growth_for_these_energies": {"favours_the_defect": "most", "chemical_potentials_from_elements_at_0_K_eV": {"Ga": -0.46, "Mg": -1.69}, "in_equilibrium_with": ["the phases into which the crystal would decompose, in its place", "solid MgTe from the Materials Project", "solid GaTe from the Materials Project"]}, "opposite_growth": {"chemical_potentials_from_elements_at_0_K_eV": {"Ga": -0.95, "Mg": -1.97}, "in_equilibrium_with": ["the phases into which the crystal would decompose, in its place", "solid MgTe from the Materials Project", "solid AgGaTe₂ from the Materials Project", "solid Ag₂Te from the Materials Project", "solid MgTe₂ from the Materials Project"], "adds_to_formation_energy_eV": 0.21}, "unpaired_electrons": {"+1": 0, "0": 1, "-1": 0}}, "ground_state": {"method": "r²SCAN+rVV10", "program": "our DFT code", "energy_above_hull_meV_per_atom": 15, "magnetic_order": "none"}, "notes_on_the_results": {"notes": ["Aligned by the mean electrostatic potential, HSE06's valence-band top lies 0.29 eV below r²SCAN+rVV10's, and its conduction-band bottom 0.16 eV above r²SCAN+rVV10's, whose gap is 1.73 eV with the supercell's settings. These values leave out spin–orbit coupling, which narrows the ground state's gap by 0.20 eV. Unless it is said below, a deep level stays put while those edges move, so its depth changes by that edge's shift.", "At a charge of +1, it has 4 Te at 2.66 Å, where Mg had 4 Te at 2.78 Å. At a charge of −1, it has 1 Ag at 2.83 Å, 4 Te at 2.89 to 3.45 Å, 1 Mg at 3.02 Å and 1 Ga at 3.19 Å, where Mg had 4 Te at 2.78 Å (of which 1 Te is now 4.59 Å away), and lies 2.2 Å off the site. At a charge of 0 the defect has the localised electron. 33% of its orbital is on one Ga, with 44% in all on four Te nearby. The Ga's 4 bonds to Te, of 2.66 Å, lengthen by 0.12 Å.", "These energies put the crystal 15 meV per atom above its competing phases of other formulas, which is within the functional's error, so it is taken as level with them, which narrows the chemical potentials' range or fixes them.", "The following capture's numbers are only for information, and aren't settled, since the energy of one of its two charges isn't. At a charge of 0 the defect can capture a hole from the valence-band top, which frees 1.63 eV. The atoms then move, by 4.7 amu^½ Å in mass-weighted distance, and give 0.32 eV to phonons, so the emission peaks at 1.30 eV. Of that relaxation, 0.05 eV is the correction for the cell's size, mostly for the ions' polarisation beyond it. The motion and its forces are only those within the cell. By the forces that set off that motion, the phonons' mean energy is 17 meV, and so the Huang–Rhys factor is 19. That makes the band 0.17 eV wide at half its height in the cold, and 0.31 eV at 300 K. The two states' parabolas cross 1.3 eV up, which is the classical barrier to capture without light. Any error in HSE06's gap passes into these energies.", "At a charge of 0 the electron is loosely trapped. In our tests such ones came out up to 1.1 eV deeper than in HSE06, so that charge's energy and levels aren't settled. That charge may be the lowest in mid-gap, so the energy there isn't settled.", "These numbers aren't settled, and are only for information. The charges that came out stable are +1, 0 and −1. With the Fermi level at the valence-band top, the formation energy came out at 0.91 eV at a charge of 0. A localised carrier's energy is from an orbital of the distorted cell without it, and moves with its band edge from r²SCAN to HSE06. Counted from the valence-band top, the runs put the level (+1/0) at 1.63 eV and the level (0/−1) at 1.76 eV. In mid-gap the formation energy came out at 0.37 eV.", "With the Fermi level less than 0.72 eV above the valence-band top its energy is below zero, so it would form until it had pushed the Fermi level back.", "At a charge of −1 it has moved so far that it is really an interstitial beside a vacancy. Only the nearest neighbours are listed, so longer bonds may be left out."]}, "run_times": {"this_property": ["Our DFT code, r²SCAN single point, 2 runs (8 atoms): 10 s (36 k-points) and 12 s (147 k-points) on 4 vCPUs (AMD EPYC).", "Our DFT code, r²SCAN single point with band energies, 3 runs (8 atoms): from 8 s (36 k-points, bands at 3 k-points) to 14 s (36 k-points, bands at 39 k-points) on 4 vCPUs (AMD EPYC), summing to 35 s.", "Our DFT code, HSE06 single point with band energies (8 atoms, 75 k-points, bands at 2 k-points): 93 s on 16 vCPUs (AMD EPYC).", "Our DFT code, r²SCAN DFPT Γ-point phonons, permittivity and Born charges with their ground state (8 atoms, 75 k-points, 7×7×7 k-mesh for the density and further k-points of its own for the field's response): 78 s on 16 vCPUs (AMD EPYC).", "pydefect, finite-size charge corrections, 18 runs: 2 to 3 s each on 4 vCPUs, summing to 40 s.", "Its runs, timed or not, include those on the perfect crystal, and any on an element, but not those behind its hull of competing phases."]}}